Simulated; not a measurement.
{"formula": "KH", "space_group": "Fm-3m", "property": "relaxed structure and ground state", "method": {"name": "rev-vdW-DF2", "program": "VASP 6.6.1", "in_general": "The crystal is relaxed with density functional theory in VASP, a plane-wave PAW code, using rev-vdW-DF2, a nonlocal van der Waals functional, with spin. DFT starts from a learned potential's guess (PET-MAD or PET-OMat) where that lies near the starting structure, and from the starting structure too where the guess goes far. A few collinear magnetic orders are tried wherever a moment survives, and the relaxation keeps the starting symmetry unless such an order lowers it. All this is at 0 K, for perfectly ordered crystals, without zero-point energy, spin–orbit coupling or a Hubbard U. VASP gives the energies, forces and stresses, and our own optimiser moves the atoms and the cell, with the stress corrected for the finite cutoff."}, "structure": {"cell": {"a": 5.628}, "sites": [["K", "4a", 0, 0, 0], ["H", "4b", 0.5, 0.5, 0.5]], "relaxed_in": "rev-vdW-DF2", "starting_structure": "a measured one from the Crystallography Open Database", "before_relaxation": {"space_group": "Fm-3m", "cell": {"a": 5.7}, "sites": [["K", "4a", 0, 0, 0], ["H", "4b", 0.5, 0.5, 0.5]]}}, "values": {"volume_Å3_per_atom": 22.28, "density_g_per_cm3": 1.49, "formation_energy_eV_per_atom": -0.282, "band_gap_eV": 3.41, "least_direct_gap_eV": 3.41, "magnetic_order": "none"}, "measured": ["Measured at an unlisted temperature: a = 5.700 Å (Wyckoff, Crystal Structures, volume 1, 1963; COD 9008653). The relaxed volume is 3.7% smaller."], "notes_on_the_results": {"notes": ["Relaxed KH: space group Fm-3m, 2 atoms in the primitive cell, 22.28 Å³ per atom, 1.49 g/cm³", "Neighbours: K has 6 H at 2.81 Å [KH₆ octahedron]. H has 6 K at 2.81 Å. The shortest K–K distance is 3.98 Å.", "Formation energy: −0.282 eV per atom, from bcc K (space group Im-3m) and H₂ molecules.", "Magnetism: no moments survive from a start with parallel spins.", "Band gap (rev-vdW-DF2): 3.41 eV, direct, at L."]}, "run_times": {"this_calculation": ["VASP, rev-vdW-DF2 single point (2 atoms, 5×5×5 k-mesh, spin-polarised, light settings): 9 s on 16 vCPUs (AMD EPYC).", "The learned potential PET-OMat, finite-difference Hessian to precondition DFT's relaxation, 2 runs (2 atoms): 7 to 8 s each on 4 vCPUs (Intel Xeon).", "VASP, rev-vdW-DF2 relaxation, 2 runs (2 atoms, 3 steps): 20 s (5×5×5 k-mesh) and 24 s (432 k-points) on 16 vCPUs (AMD EPYC).", "VASP, rev-vdW-DF2 single point with band energies (2 atoms, 6×6×6 k-mesh, bands at 104 k-points): 18 s on 16 vCPUs (AMD EPYC).", "Together these used 20 vCPU-minutes."]}}